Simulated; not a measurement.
{"formula": "SrRuF6", "space_group": "R-3m", "property": "altermagnetism and spin splitting", "method": {"name": "r²SCAN", "program": "dft", "known_error": "Its classing of a given order agreed with a second analysis for all 137 antiferromagnets in our tests, so it is as sure as the calculated order and structure."}, "notes": ["These values belong to the calculated collinear order, which may well not be the real one, and another order would have others.", "The remaining notes are on the crystal's structure and ground state.", "r²SCAN can choose the wrong magnetic order, or give one to a crystal that really has none."], "caution": "The crystal's structure or ground state is in some doubt; see the notes after the results.", "structure": {"cell": {"a": 7.235, "c": 7.005}, "sites": [["Sr", "3a", 0, 0, 0], ["Ru", "3b", 0, 0, 0.5], ["F", "18h", 0.1209, 0.8791, 0.6683]], "relaxed_in": "r²SCAN", "starting_structure": "a calculated one from the Alexandria database"}, "values": {"is_altermagnet": false, "largest_spin_moment_within_a_sphere_μB": 1.18}, "ground_state": {"method": "r²SCAN", "program": "dft", "energy_above_hull_meV_per_atom": 0, "magnetic_order": "antiferromagnetic"}, "notes_on_the_results": {"notes": ["In the calculated order, spins are opposed in 2/3 of the Ru–Ru pairs at 4.79 Å and in 2/3 at 6.27 Å. The real crystal's pattern can be another.", "It isn't an altermagnet, since a translation takes one spin's atoms to the other's, which makes the two spins' bands the same at every k-point. None of the orders that were searched is one.", "The remaining notes are on the crystal's structure and ground state.", "In its magnetic order, a distortion strains the crystal by up to 2.2% and shifts atoms by up to 0.03 Å, which is averaged out in the structure that is given.", "Without a U, the gap in r²SCAN of a compound with moments on an open d shell can be several times too narrow.", "The ground state leaves out spin–orbit coupling, which is strong on Ru, and can change or remove the moments, and with them the order and any gap."]}}